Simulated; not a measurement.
{"formula": "Ag2Au", "space_group": "I4/mmm", "property": "plasma frequency and Fermi velocity", "method": {"name": "r²SCAN", "program": "The DFT code and BoltzTraP2 26.3.1", "known_error": "In our tests on 28 metals, its plasma frequencies missed the measured ones by 13% in the median and were mostly too high, most of all in the magnets Fe and FeSn, at 1.7 and 2.6 times the measured."}, "notes": ["BoltzTraP2 interpolated the bands from 2208 irreducible k-points. The sums over the Fermi surface are at 300 K, without spin–orbit coupling. The plasma frequency is Drude's, unscreened. All electrons are taken to have one mean free path λ, which isn't calculated. Correlations that make electrons heavier are left out."], "values": {"plasma_frequency_eV": 8.53, "rms_fermi_velocity_1e5_m_per_s": 13.5, "resistivity_times_mean_free_path_1e-16_ohm_m2": 9.39, "lowest_plasma_frequency_eV": 8.07, "highest_plasma_frequency_eV": 8.76, "resistivity_times_mean_free_path_along_best_axis_1e-16_ohm_m2": 8.85, "resistivity_times_mean_free_path_along_worst_axis_1e-16_ohm_m2": 10.7}, "structure": {"cell": {"a": 2.894, "c": 12.417}, "sites": [["Ag", "4e", 0, 0, 0.3327], ["Au", "2a", 0, 0, 0]], "relaxed_in": "r²SCAN", "starting_structure": "a calculated one from the Alexandria database"}, "ground_state": {"method": "r²SCAN", "program": "dft", "energy_above_hull_meV_per_atom": 12, "magnetic_order": "none"}, "notes_on_the_results": {"notes": ["The plasma frequency is 8.76 eV in the ab plane and 8.07 along c, with a root mean square of 8.53. On their own k-mesh, these sums have 0.27 states per eV and atom at the Fermi level.", "The resistivity times λ is 8.85 × 10⁻¹⁶ Ω m² in the ab plane and 10.7 along c, with a harmonic mean of 9.39.", "The remaining notes are on the crystal's structure and ground state.", "Another structure of this formula, one from Alexandria in space group Immm, lies 11 meV per atom below the crystal."]}, "run_times": {"this_property": ["r²SCAN single point with band energies, 8 runs (3 atoms, 800 k-points): from 10 s (bands at 320 k-points) to 23 s (bands at 918 k-points) on 4 vCPUs (Intel Xeon), summing to 1.9 min.", "BoltzTraP2, band interpolation and Boltzmann transport, 4 runs (3 atoms, 3 bands): from 5 s (157 irreducible k-points) to 30 s (2,208 irreducible k-points) on 4 vCPUs (AMD EPYC), summing to 49 s.", "Together these used 11 vCPU-minutes."]}}